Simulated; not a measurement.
{"formula": "ScCoNiSn", "space_group": "F-43m", "property": "plasma frequency and Fermi velocity", "method": {"name": "r²SCAN", "program": "The DFT code and BoltzTraP2 26.3.1", "known_error": "In our tests on 28 metals, its plasma frequencies missed the measured ones by 13% in the median and were mostly too high, most of all in the magnets Fe and FeSn, at 1.7 and 2.6 times the measured."}, "notes": ["BoltzTraP2 interpolated the bands from 120 irreducible k-points. The sums over the Fermi surface are at 300 K, without spin–orbit coupling. The plasma frequency is Drude's, unscreened. All electrons are taken to have one mean free path λ, which isn't calculated. Correlations that make electrons heavier are left out.", "These are the figures of the magnetic order that is given, and can change much with that order.", "The remaining notes are on the crystal's structure and ground state.", "r²SCAN puts the magnetic metals Cr, Fe and Co too low in energy beside many of their compounds, so one that has been made can seem unstable, most of all where that element is among its competing phases.", "r²SCAN can give a metal moments that are too large, or that the real one lacks, and can choose the wrong order."], "structure": {"cell": {"a": 6.241}, "sites": [["Sc", "4a", 0, 0, 0], ["Co", "4c", 0.25, 0.25, 0.25], ["Ni", "4d", 0.75, 0.75, 0.75], ["Sn", "4b", 0.5, 0.5, 0.5]], "relaxed_in": "r²SCAN", "starting_structure": "a calculated one from the Materials Project"}, "values": {"plasma_frequency_eV": 3.32, "rms_fermi_velocity_1e5_m_per_s": 5.26, "resistivity_times_mean_free_path_1e-16_ohm_m2": 26.5, "spin_polarisation_of_current_percent": 96}, "ground_state": {"method": "r²SCAN", "program": "dft", "energy_above_hull_meV_per_atom": 22, "magnetic_order": "ferromagnetic"}, "notes_on_the_results": {"notes": ["The mean plasma frequency is 3.29 eV for the majority spin and 0.45 eV for the minority spin, which add in squares. In these sums the two spins have 0.17 and 0.06 states per eV and atom, with root-mean-square velocities of 6.08 and 1.39 × 10⁵ m/s. With one relaxation time, the current's spin polarisation is 96%, in favour of the majority spin."]}, "run_times": {"this_property": ["r²SCAN single point with band energies, 3 runs (4 atoms, 15×15×15 k-mesh, spin-polarised): from 21 s (bands at 56 k-points) to 41 s (bands at 320 k-points) on 4 vCPUs (AMD EPYC), summing to 89 s.", "BoltzTraP2, band interpolation and Boltzmann transport, 2 runs (4 atoms, 9 bands): 16 s (56 irreducible k-points) and 20 s (120 irreducible k-points) on 4 vCPUs (AMD EPYC).", "Together these used 8.3 vCPU-minutes."]}}